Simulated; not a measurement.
{"formula": "SrAg2SnSe2S2", "space_group": "C2", "property": "infrared spectrum", "method": {"name": "r²SCAN+rVV10, from the harmonic vibrations at Γ and the Born charges, with the response to a field in r²SCAN", "program": "dft", "known_error": "In our tests of r²SCAN on 200 measured infrared and Raman lines of 41 crystals, half of the frequencies were within 1.6% and nine in ten within 7%, soft ones worst, but no intensity was compared with a measurement."}, "notes": ["By symmetry, the optical modes are 10A + 11B, seen in both Raman and infrared spectra.", "Only a few kinds of bond are examined in naming a mode's motion, so it may also stretch others.", "The lines are at their harmonic, transverse frequencies. Stability away from Γ wasn't calculated. Intensities are areas, averaged over directions and for a mole of the formula as it's written. A relative one has the largest as 100. Brackets give the direction of the field that is absorbed. Only the main shares of the kinetic energy are given.", "The values leave out spin–orbit coupling.", "The remaining notes are on the crystal's structure and ground state.", "r²SCAN+rVV10 puts Cu's and Ag's filled d levels too high, so such a compound's gap is typically 0.6 to 1.1 eV too narrow, and can close."], "caution": "Some of these results are doubtful; see the notes after them.", "structure": {"cell": {"a": 10.641, "b": 7.027, "c": 7.218, "beta": 132.26}, "sites": [["Ag", "4c", 0.1878, 0, 0.6705], ["Sr", "2a", 0, -0.0101, 0], ["Sn", "2b", 0, 0.5036, 0.5], ["Se", "4c", 0.1782, 0.2902, 0.8809], ["S", "4c", 0.1791, 0.6978, 0.485]], "relaxed_in": "r²SCAN+rVV10", "starting_structure": "a calculated one from the Open Quantum Materials Database"}, "values": {"infrared_active_lines": 21, "strongest_line_cm-1": 144, "its_intensity_km_per_mol": 262, "total_intensity_km_per_mol": 1666, "highest_polar_longitudinal_frequency_cm-1": 363, "lines": [{"frequency_cm-1": 43, "symmetry": "B (⊥ b)", "relative_intensity": 3, "raman_active": true, "kinetic_energy": "Ag 62%, Se 19%"}, {"frequency_cm-1": 47, "symmetry": "B (⊥ b)", "relative_intensity": 3, "raman_active": true, "kinetic_energy": "Ag 48%, Se 19%"}, {"frequency_cm-1": 47, "symmetry": "A (∥ b)", "relative_intensity": 0, "raman_active": true, "kinetic_energy": "Sr 41%, Ag 39%, Se 16%"}, {"frequency_cm-1": 57, "symmetry": "A (∥ b)", "relative_intensity": 11, "raman_active": true, "kinetic_energy": "Ag 54%, Sr 20%"}, {"frequency_cm-1": 67, "symmetry": "B (⊥ b)", "relative_intensity": 34, "raman_active": true, "kinetic_energy": "Sr 70%, Sn 17%"}, {"frequency_cm-1": 70, "symmetry": "A (∥ b)", "relative_intensity": 0, "raman_active": true, "kinetic_energy": "Ag 96%"}, {"frequency_cm-1": 83, "symmetry": "B (⊥ b)", "relative_intensity": 16, "raman_active": true, "kinetic_energy": "Ag 71%, Se 18%"}, {"frequency_cm-1": 98, "symmetry": "A (∥ b)", "relative_intensity": 18, "raman_active": true, "kinetic_energy": "Se 41%, Sr 19%, Ag 16%"}, {"frequency_cm-1": 106, "symmetry": "B (⊥ b)", "relative_intensity": 14, "raman_active": true, "kinetic_energy": "Sn 36%, Sr 35%"}, {"frequency_cm-1": 111, "symmetry": "A (∥ b)", "relative_intensity": 16, "raman_active": true, "kinetic_energy": "Se 58%, Sn 17%, Ag 17%"}, {"frequency_cm-1": 121, "symmetry": "B (⊥ b)", "relative_intensity": 34, "raman_active": true, "kinetic_energy": "Sr 37%, Se 36%, S 22%"}, {"frequency_cm-1": 126, "symmetry": "A (∥ b)", "relative_intensity": 16, "raman_active": true, "kinetic_energy": "S 82%"}, {"frequency_cm-1": 144, "symmetry": "B (⊥ b)", "relative_intensity": 100, "raman_active": true, "kinetic_energy": "S 55%, Sn 18%, Se 18%"}, {"frequency_cm-1": 156, "symmetry": "A (∥ b)", "relative_intensity": 1, "raman_active": true, "kinetic_energy": "Se 55%, Ag 26%, S 19%"}, {"frequency_cm-1": 169, "symmetry": "B (⊥ b)", "relative_intensity": 8, "raman_active": true, "kinetic_energy": "Se 66%, Ag 25%"}, {"frequency_cm-1": 217, "symmetry": "A (∥ b)", "relative_intensity": 44, "raman_active": true, "kinetic_energy": "Se 68%, Sn 21%"}, {"frequency_cm-1": 238, "symmetry": "B (⊥ b)", "relative_intensity": 62, "raman_active": true, "kinetic_energy": "Se 49%, Sn 37%"}, {"frequency_cm-1": 246, "symmetry": "A (∥ b)", "relative_intensity": 43, "raman_active": true, "kinetic_energy": "S 73%, Ag 18%", "motion": "stretches Ag–S"}, {"frequency_cm-1": 258, "symmetry": "B (⊥ b)", "relative_intensity": 38, "raman_active": true, "kinetic_energy": "S 71%", "motion": "stretches Ag–S"}, {"frequency_cm-1": 340, "symmetry": "A (∥ b)", "relative_intensity": 82, "raman_active": true, "kinetic_energy": "S 87%", "motion": "stretches Sn–S"}, {"frequency_cm-1": 348, "symmetry": "B (⊥ b)", "relative_intensity": 90, "raman_active": true, "kinetic_energy": "S 80%, Sn 19%", "motion": "stretches Sn–S"}]}, "ground_state": {"method": "r²SCAN+rVV10", "program": "dft", "energy_above_hull_meV_per_atom": 25, "magnetic_order": "none"}, "notes_on_the_results": {"notes": ["The second strongest line, at 348 cm⁻¹, is 90% as strong as the strongest, so a small error could make them change places.", "The Born charges, as means over directions and each element's atoms, are 1.08 for Ag, 2.74 for Sr, 3.06 for Sn, −1.90 for Se and −2.08 for S. A line's dipole needn't follow from the mean Born charges, since their principal values run from 0.57 to 1.46 for Ag, from −2.41 to −1.43 for Se and from −2.71 to −1.63 for S."]}, "run_times": {"this_property": ["r²SCAN+rVV10 finite-difference Γ-point phonons with their ground state (8 atoms, 108 k-points): 96 s on 16 vCPUs (AMD EPYC).", "r²SCAN DFPT permittivity and Born charges with their ground state (8 atoms, 108 k-points, further k-points of its own for the field's response): 50 s on 16 vCPUs (AMD EPYC).", "Together these used 39 vCPU-minutes."]}}